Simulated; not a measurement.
{"formula": "Sr2Co4GaSi3", "space_group": "P4mm", "property": "plasma frequency and Fermi velocity", "method": {"name": "r²SCAN", "program": "The DFT code and BoltzTraP2 26.3.1", "known_error": "In our tests on 28 metals, its plasma frequencies missed the measured ones by 13% in the median and were mostly too high, most of all in the magnets Fe and FeSn, at 1.7 and 2.6 times the measured."}, "notes": ["BoltzTraP2 interpolated the bands from 315 irreducible k-points. The sums over the Fermi surface are at 300 K, without spin–orbit coupling. The plasma frequency is Drude's, unscreened. All electrons are taken to have one mean free path λ, which isn't calculated. Correlations that make electrons heavier are left out.", "The remaining notes are on the crystal's structure and ground state.", "r²SCAN puts the magnetic metals Cr, Fe and Co too low in energy beside many of their compounds, so one that has been made can seem unstable, most of all where that element is among its competing phases."], "values": {"plasma_frequency_eV": 3.17, "rms_fermi_velocity_1e5_m_per_s": 4.2, "resistivity_times_mean_free_path_1e-16_ohm_m2": 21.9, "lowest_plasma_frequency_eV": 3.01, "highest_plasma_frequency_eV": 3.48, "resistivity_times_mean_free_path_along_best_axis_1e-16_ohm_m2": 20.5, "resistivity_times_mean_free_path_along_worst_axis_1e-16_ohm_m2": 22.7}, "structure": {"cell": {"a": 3.949, "c": 10.806}, "sites": [["Sr", "1a", 0, 0, 0], ["Sr", "1b", 0.5, 0.5, 0.501], ["Co", "2c", 0.5, 0, 0.2433], ["Co", "2c", 0.5, 0, 0.7493], ["Ga", "1a", 0, 0, 0.3583], ["Si", "1a", 0, 0, 0.648], ["Si", "1b", 0.5, 0.5, 0.1515], ["Si", "1b", 0.5, 0.5, 0.8492]], "relaxed_in": "r²SCAN", "starting_structure": "a calculated one, made by putting other elements into a structure from the Materials Project or the Crystallography Open Database and relaxing it with the learned potential PET-OMat"}, "ground_state": {"method": "r²SCAN", "program": "dft", "energy_above_hull_meV_per_atom": 50, "magnetic_order": "none"}, "notes_on_the_results": {"notes": ["The plasma frequency is 3.01 eV in the ab plane and 3.48 along c, with a root mean square of 3.17. On their own k-mesh, these sums have 0.37 states per eV and atom at the Fermi level.", "The resistivity times λ is 22.7 × 10⁻¹⁶ Ω m² in the ab plane and 20.5 along c, with a harmonic mean of 21.9."]}, "run_times": {"this_property": ["r²SCAN single point with band energies (10 atoms, 256 k-points, bands at 56 k-points): 25 s on 4 vCPUs (AMD EPYC).", "r²SCAN single point with band energies, 4 runs (10 atoms, 256 k-points): from 8 s (bands at 126 k-points) to 27 s (bands at 320 k-points) on 16 vCPUs (AMD EPYC), summing to 72 s.", "BoltzTraP2, band interpolation and Boltzmann transport, 3 runs (10 atoms, 10 bands): from 3 s (126 irreducible k-points) to 5 s (315 irreducible k-points) on 4 vCPUs (AMD EPYC), summing to 12 s.", "Together these used 22 vCPU-minutes."]}}